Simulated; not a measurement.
{"formula": "YbMgTl2", "space_group": "Fm-3m", "property": "orbital make-up of the electronic states", "method": {"name": "r²SCAN, with Löwdin's projections of the states", "program": "our DFT code", "known_error": "In our tests on 61 crystals, our DFT code and VASP agreed within 0.05 eV on a centre and 1 point on a share nine times in ten, but another choice of orbitals often changes a share by 10 to 60% of itself, and typically moves a centre by 0.1 eV, or by 0.3 for an early metal's d and 0.7 for a metal's p."}, "notes": ["Our DFT code projects the states on free atoms' orbitals, made orthogonal by Löwdin's method, and our own script averages over energy, so counts and shares are approximate.", "A shell's centre is the mean energy of the middle 80% of its filled states, over all its element's atoms, and its marks are the means around their 10% and 90% points. Its count includes its share of the bonds, so a formally empty shell has one too.", "Energies are from the Fermi level, and states are counted down to −12 eV, or −17 for Yb 5d, Tl 6s and Tl 6p. A shell may have gaps between its marks, so its centre is a mean and needn't be a level. Weight in a distant band can pull a mark far out, and the centre too.", "Densities of states are of both spins, and are converged to about 5%, except beside narrow peaks and in dips. Those at the Fermi level are averaged over about 0.1 eV, so beside a steep edge they take in its tail.", "The rest of the states lies in shells that aren't named, such as most elements' outer s, or in no orbital, as between the atoms. Most metals' empty p shells aren't projected on, so their neighbours' counts and shares take in part of that weight.", "The d shell of Yb is wide enough to take in part of the neighbours' states, so its weight in the filled states and at the Fermi level can be too high.", "These states are calculated without spin–orbit coupling, which would split Tl 6p and Yb 4f.", "The remaining notes are on the crystal's structure and ground state.", "r²SCAN binds trivalent Yb too weakly, by about 0.6 eV for each Yb atom beyond its usual error, and divalent YbCl₂ by 0.4, in our tests against measurement. It also puts Yb's filled 4f levels too high, which narrows the gap of a compound of divalent Yb or closes it."], "values": {"filled_shells": {"Yb 5d": {"electrons_per_atom": 2.1, "centre_eV": -3.72, "lower_mark_eV": -8.5, "upper_mark_eV": -0.7}, "Yb 4f": {"electrons_per_atom": 13.8, "centre_eV": -0.48, "lower_mark_eV": -0.6, "upper_mark_eV": -0.4}, "Tl 6s": {"electrons_per_atom": 1.4, "centre_eV": -6.79, "lower_mark_eV": -8.7, "upper_mark_eV": -2.7}, "Tl 6p": {"electrons_per_atom": 2.2, "centre_eV": -2.35, "lower_mark_eV": -6.5, "upper_mark_eV": -0.6}}, "states_at_the_fermi_level_per_eV_per_atom": 0.29, "mean_states_per_eV_per_atom_in_ranges_from_the_fermi_level": {"−1.5 to 0 eV": 2.67, "−0.3 to 0 eV": 0.47, "0 to 0.3 eV": 0.33, "0 to 1.5 eV": 0.45}, "shares_at_the_fermi_level_percent": {"Yb 4f": 36, "Tl 6p": 31, "Yb 5d": 14, "Tl 6s": 11, "the rest": 9}, "states_at_the_fermi_level_per_eV_per_atom_of_its_element": {"Yb 5d": 0.16, "Yb 4f": 0.41, "Tl 6s": 0.064, "Tl 6p": 0.18}}, "structure": {"cell": {"a": 7.385}, "sites": [["Yb", "4a", 0, 0, 0], ["Mg", "4b", 0.5, 0.5, 0.5], ["Tl", "8c", 0.25, 0.25, 0.25]], "relaxed_in": "r²SCAN", "starting_structure": "a calculated one from the Alexandria database"}, "ground_state": {"method": "r²SCAN", "program": "our DFT code", "energy_above_hull_meV_per_atom": 0, "magnetic_order": "none"}, "notes_on_the_results": {"notes": ["Within 1.5 eV of the Fermi level the density of states, per eV and atom and averaged over about 0.1 eV, is highest (15.54) at −0.50 eV. It stays above half of that from −0.58 to −0.38 eV. Within 1.5 eV of the Fermi level it is lowest (0.22) at +0.05 eV.", "The remaining notes are on the crystal's structure and ground state.", "Spin–orbit coupling takes the ground state's density of states at the Fermi level from 0.29 to 0.40 per eV per atom."]}, "run_times": {"this_property": ["Our DFT code, r²SCAN single point with density of states (4 atoms, 8×8×8 k-mesh, 16×16×16 k-mesh for the density of states): 22 s on 4 vCPUs (Intel Xeon)."]}}